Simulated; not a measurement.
{"formula": "Ca3GeAs4", "space_group": "Pnma", "property": "Bader charges", "method": {"name": "r²SCAN+rVV10, with Bader's analysis of the density", "program": "our DFT code", "known_error": "In our tests on over 100 crystals, our DFT code's and VASP's mean charges of an element differed by 0.01 e in the median, and by about 0.3 e at most, in perchlorates, where our DFT code's match a calculation with all the electrons."}, "notes": ["Sites are numbered by element in the order of the structure's list, and are given only where an element's atoms differ by 0.05 e or more.", "A Bader charge is not an oxidation state: in a salt it's usually smaller, and in an alloy it also counts how the atoms share the space.", "Our own script averages the atoms' charges, and gives any maximum of the density on a bond between two like atoms of a non-metal or metalloid to those atoms."], "caution": "The crystal's structure or ground state is in some doubt; see the notes after the results.", "values": {"mean_charges_e": {"Ca": 1.44, "Ge": 0.36, "As": -1.17}, "charges_of_unlike_sites_e": {"As1": -1.44, "As2": -1.38, "As3": -0.92}, "mean_basin_volumes_Å3": {"Ca": 15.0, "Ge": 17.9, "As": 33.2}}, "structure": {"cell": {"a": 8.044, "b": 10.264, "c": 9.476}, "sites": [["Ca", "4c", 0.1547, 0.25, 0.0871], ["Ca", "8d", 0.0449, 0.5529, 0.3106], ["Ge", "4c", 0.2632, 0.25, 0.5433], ["As", "4c", 0.0249, 0.25, 0.3875], ["As", "4c", 0.1917, 0.25, 0.7845], ["As", "8d", 0.1379, 0.5383, 0.9573]], "relaxed_in": "r²SCAN+rVV10", "starting_structure": "a calculated one from the Alexandria database"}, "ground_state": {"method": "r²SCAN+rVV10", "program": "our DFT code", "energy_above_hull_meV_per_atom": 110, "magnetic_order": "none"}, "notes_on_the_results": {"notes": ["The remaining notes are on the crystal's structure and ground state.", "At its size, the gap in r²SCAN+rVV10 is typically 20 to 40% too narrow, by our tests, and can be under half the real one."]}, "run_times": {"this_property": ["Our DFT code, r²SCAN+rVV10 single point with Bader charges (32 atoms, 54 k-points): 63 s on 16 vCPUs (Intel Xeon)."]}}